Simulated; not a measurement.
{"title": "Pt dissolved in V₂N", "series": ["Guests in V₂N, between the sites", "Guests in V₂N, on the N site", "Guests in V₂N, on the V site", "Pt in conducting nitrides, between the sites", "Pt in conducting nitrides, on a metal's site", "Pt in conducting nitrides, on a non-metal's site"], "method": "Plane-wave PAW DFT in our DFT code, in a neutral periodic cell of the ideal crystal, of fixed size, at 0 K, with no zero-point energy or spin–orbit coupling. The learned potential PET-MAD-S 1.6 proposed starting structures, and gives none of the values. r²SCAN relaxed them with quicker settings: a 2×2×2 k-mesh, a smearing of 0.2 eV, coarser grids, larger cores for a host's late metals, and plane waves that fade out around 390 eV. r²SCAN's energies are single points at those structures, on a 6×6×6 mesh (interpolated from a coarser one) with that cutoff at 570 eV and a search for lower electronic and magnetic states, and are extrapolated from a smearing of 0.1 eV to none. PBEsol, RPBE and optB86b-vdW gave single points on the coarse mesh, with spin only where r²SCAN has moments and with those structures stretched to each one's own lattice, and take r²SCAN's correction for the mesh.", "definitions": "A solution energy is that of putting one guest atom in the crystal, and is positive where that costs energy. The guest comes from face-centred cubic Pt. A removed host atom goes to a reservoir at either of two limits. Each is where the host meets that pure element (body-centred cubic V; N₂ gas) or, if that comes first, where the other element's vacancies cost nothing. Each method has its own limits, which are named as in r²SCAN. These are outer bounds, which ignore antisites, the host's other compounds and any that the guest would form. A relaxation volume is by how much the defect would swell the crystal at a fixed shape (which the bulk modulus also assumes), from the cell's pressure. The strain energy is roughly what that swelling would take off the solution energy, and hasn't been taken off. A route's highest saddle includes the making of any vacancy, and so is its activation energy in equilibrium, along its easiest direction. Routes and sites that aren't listed aren't compared, and may be lower.", "known_errors": "These solution energies haven't been checked against measurements. Interstitials' barriers in compounds haven't been checked against measurements. In compounds, activation energies were on average 51% off the measured ones, and 9 of 10 were too high. That misses our mark for the values. In tests, a final mesh 1.6 times as dense moved 9 solution energies by 0.03 eV on average (0.9% of their size, and 0.06 eV at most). Cells of twice the size moved 15 solution energies by 0.05 eV on average (1.4% of their size, and 0.19 eV at most). VASP in our DFT code's place moved 9 solution energies by 0.01 eV on average (0.3% of their size, and 0.03 eV at most).", "host": {"name": "V₂N", "structure": "ε-Fe₂N type, a hexagonal metal with half its octahedral holes filled", "space_group": "P-31m (162)", "r²SCAN lattice constants, Å": [4.876, 4.876, 4.515], "r²SCAN bulk modulus, GPa": 287, "supercell": "108 sites, at least 10.75 Å from their images", "formation energy, eV per atom": {"r²SCAN": -1.1, "PBEsol": -1.12, "RPBE": -0.85, "optB86b-vdW": -1.09}, "r²SCAN mean Bader charges, e": {"V": 0.89, "N": -1.79}, "r²SCAN chemical potentials, in eV from the pure elements'": {"V-rich": {"V": 0.0, "N": -3.29}, "N-rich": {"V": -1.64, "N": 0.0}}}, "sites": {"on the V site": {"solution energy, eV": {"against pure V": {"r²SCAN": 3.21, "PBEsol": 3.2, "RPBE": 2.98, "optB86b-vdW": 3.11}, "V-rich": {"r²SCAN": 3.21, "PBEsol": 3.2, "RPBE": 2.98, "optB86b-vdW": 3.11}, "N-rich": {"r²SCAN": 1.57, "PBEsol": 1.52, "RPBE": 1.71, "optB86b-vdW": 1.47}}, "agreement": "r²SCAN, PBEsol, RPBE and optB86b-vdW put its value against pure V from 2.98 to 3.21 eV, a spread of 7% of r²SCAN's value.", "in r²SCAN": {"guest's nearest atoms' distances, Å": {"N": [2.1, 2.27, 2.27], "V": [2.62, 2.63, 2.63, 2.72, 2.72]}, "guest's Bader charge, e": -0.75, "guest's Bader volume, Å³": 18.2, "guest's moment, μB": 0.0, "relaxation volume, Å³": 4.9, "those distances in the perfect crystal, Å": {"N": [1.98, 1.98, 1.98]}, "guest's distance from the site, Å": 0.26, "largest move of a host atom, Å": 0.18, "strain energy of the fixed cell, eV": 0.02, "atoms around the guest (x y z from it, Å)": "N -0.93 1.62 0.95; N -0.96 -1.40 -1.51; N 1.69 0.13 -1.51; V 0.80 -1.39 2.08; V -1.70 0.12 2.00; V 0.75 1.53 2.00; V -0.09 -2.70 -0.28; V 2.38 -1.27 -0.28; V -2.46 -1.29 -0.24; V 2.35 1.48 -0.24; V 0.75 -1.30 -2.51; V -2.51 1.52 -0.22; V -0.06 2.94 -0.22; V 0.81 1.49 -2.57; V -1.69 0.04 -2.57; N 1.56 -2.71 0.85"}}, "on the N site": {"solution energy, eV": {"against pure N": {"r²SCAN": 6.42, "PBEsol": 6.76, "RPBE": 5.63, "optB86b-vdW": 6.48}, "V-rich": {"r²SCAN": 3.13, "PBEsol": 3.39, "RPBE": 3.08, "optB86b-vdW": 3.2}, "N-rich": {"r²SCAN": 6.42, "PBEsol": 6.76, "RPBE": 5.63, "optB86b-vdW": 6.48}}, "agreement": "r²SCAN, PBEsol, RPBE and optB86b-vdW put its value against pure N from 5.63 to 6.76 eV, a spread of 18% of r²SCAN's value.", "in r²SCAN": {"guest's nearest atoms' distances, Å": {"V": [2.24, 2.24, 2.24, 2.68, 2.68, 2.68, 2.88, 2.88, 2.88]}, "guest's Bader charge, e": -1.88, "guest's Bader volume, Å³": 20.8, "guest's moment, μB": 0.0, "relaxation volume, Å³": 15.7, "those distances in the perfect crystal, Å": {"V": [1.98, 1.98, 1.98, 1.98, 1.98, 1.98]}, "guest's distance from the site, Å": 1.0, "largest move of a host atom, Å": 0.61, "strain energy of the fixed cell, eV": 0.2, "atoms around the guest (x y z from it, Å)": "V -1.12 1.94 -0.01; V -1.12 -1.94 -0.01; V 2.24 0.00 -0.01; V 0.83 1.44 -2.10; V 0.83 -1.44 -2.10; V -1.66 0.00 -2.10; V 0.83 1.44 2.36; V 0.83 -1.44 2.36; V -1.66 0.00 2.36; N 2.51 -1.45 1.27; N 2.51 1.45 1.27; N -0.01 2.90 1.27; N -0.01 -2.90 1.27; N -2.51 1.45 1.27; N -2.51 -1.45 1.27; V 1.61 2.79 0.12; V 1.61 -2.79 0.12; V -3.22 0.00 0.12; N 0.00 0.00 3.46", "each Wyckoff site's energy over the lowest, with the quicker settings, eV": [["1a", 0.0], ["2d", 0.55]]}}, "added, as an interstitial": {"solution energy, eV": {"r²SCAN": 4.63, "PBEsol": 4.89, "RPBE": 4.51, "optB86b-vdW": 4.6}, "agreement": "r²SCAN, PBEsol, RPBE and optB86b-vdW put it from 4.51 to 4.89 eV, a spread of 8% of r²SCAN's value.", "in r²SCAN": {"form": "The guest lies off the sites, 1.05 Å from the nearest. Empty or shared site: N (1.0 Å from the guest). An atom of N (3.2 Å from the guest) lies off the sites, 1.95 Å from an atom of V.", "guest's nearest atoms' distances, Å": {"V": [2.26, 2.26, 2.26, 2.69, 2.69, 2.69, 2.82, 2.82, 2.82]}, "guest's Bader charge, e": -1.75, "guest's Bader volume, Å³": 20.6, "guest's moment, μB": 0.0, "relaxation volume, Å³": 20.9, "atoms around the guest (x y z from it, Å)": "V -1.32 -1.81 -0.30; V -0.90 2.05 -0.31; V 2.23 -0.24 -0.31; V 0.82 1.43 2.13; V 0.83 -1.42 2.13; V -1.65 -0.01 2.13; V -1.62 0.01 -2.31; V 0.80 -1.41 -2.31; V 0.82 1.40 -2.31; N 0.03 2.94 1.12; N 2.53 -1.50 1.12; N -2.56 -1.44 1.12; N -2.50 1.45 -1.24; N 0.00 -2.89 -1.24; N 2.51 1.44 -1.24; N 0.00 0.00 3.17; V -3.28 0.01 -0.09; V 1.63 -2.84 -0.09; V 1.65 2.83 -0.09; N 0.00 0.00 -3.46", "strain energy of the fixed cell, eV": 0.35}}}, "compared": {"V-rich": {"lowest of these sites": {"r²SCAN": "N site", "PBEsol": "V site", "RPBE": "V site", "optB86b-vdW": "V site"}, "each route's highest saddle over the guest on its lowest site, eV": {"as an interstitial": {"r²SCAN": 4.26, "PBEsol": 4.2, "RPBE": 4.12, "optB86b-vdW": 3.96}, "by V vacancies": {"r²SCAN": 4.9, "PBEsol": 5.25, "RPBE": 4.52, "optB86b-vdW": 4.98}}, "lowest of these routes": {"r²SCAN": "as an interstitial", "PBEsol": "as an interstitial", "RPBE": "as an interstitial", "optB86b-vdW": "as an interstitial"}}, "N-rich": {"lowest of these sites": {"r²SCAN": "V site", "PBEsol": "V site", "RPBE": "V site", "optB86b-vdW": "V site"}, "each route's highest saddle over the guest on its lowest site, eV": {"as an interstitial": {"r²SCAN": 5.82, "PBEsol": 5.88, "RPBE": 5.39, "optB86b-vdW": 5.6}, "by V vacancies": {"r²SCAN": 3.17, "PBEsol": 3.56, "RPBE": 3.25, "optB86b-vdW": 3.33}}, "lowest of these routes": {"r²SCAN": "by V vacancies", "PBEsol": "by V vacancies", "RPBE": "by V vacancies", "optB86b-vdW": "by V vacancies"}}}, "run_times": ["r²SCAN relaxation of the perfect supercell, in our DFT code (108 atoms): 55 s on 16 vCPUs (AMD EPYC).", "r²SCAN single points at the full cutoff, on the fine mesh with a search for lower electronic states, and on the coarse mesh, in our DFT code, 7 runs (108 to 109 atoms): 38 to 65 s each on one H100.", "single points in PBEsol, RPBE, optB86b-vdW, in our DFT code, 4 runs (108 to 109 atoms): 10 to 41 s each on one H100.", "relaxations of a reference crystal or molecule in each functional, in our DFT code, 8 runs (1 to 9 atoms): 5 to 78 s each on 8 vCPUs (AMD EPYC, AMD EPYC 9755).", "a search for single sites' forms with the learned potential PET-MAD-S 1.6, which only proposes structures, 2 runs (108 atoms): 68 to 150 s each on 4 vCPUs (AMD EPYC).", "r²SCAN relaxations of one site, in our DFT code, 2 runs (108 atoms): 125 to 168 s each on 8 vCPUs (AMD EPYC 9755).", "a search for forms and paths with the learned potential PET-MAD-S 1.6, which only proposes structures (109 atoms): 1,037 s on 8 vCPUs (Intel Xeon).", "a stretch of the search for the lowest path, which is many r²SCAN relaxations and elastic bands, in our DFT code (109 atoms): 733 s on one H100."]}